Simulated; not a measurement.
{"formula": "Gd4GaSbS9", "space_group": "Aea2", "property": "relaxed structure and ground state", "method": {"name": "PBEsol", "program": "dft", "in_general": "The crystal is relaxed with density functional theory in a plane-wave PAW code, using PBEsol, a GGA functional, with spin. DFT starts from a learned potential's guess (PET-MAD or PET-OMat) where that lies near the starting structure, and from the starting structure too where the guess goes far. A few collinear magnetic orders are tried wherever a moment survives, and the relaxation keeps the starting symmetry unless such an order lowers it. All this is at 0 K, for perfectly ordered crystals, without zero-point energy, spin–orbit coupling, a Hubbard U or long-range dispersion forces."}, "caution": "Some of these results are doubtful; see the notes after them.", "structure": {"cell": {"a": 13.435, "b": 13.705, "c": 14.01}, "sites": [["Gd", "8b", 0.1012, 0.1737, 0], ["Gd", "8b", 0.1035, 0.1095, 0.4499], ["Gd", "8b", 0.1829, 0.1661, 0.7182], ["Gd", "8b", 0.1848, 0.3911, 0.491], ["Ga", "8b", 0.0918, 0.3949, 0.2281], ["Sb", "8b", 0.1128, 0.4163, 0.7617], ["S", "4a", 0, 0, 0.0062], ["S", "4a", 0, 0, 0.6341], ["S", "8b", 0.009, 0.1977, 0.822], ["S", "8b", 0.0675, 0.2528, 0.5769], ["S", "8b", 0.0819, 0.0941, 0.2521], ["S", "8b", 0.1003, 0.4071, 0.9375], ["S", "8b", 0.1914, 0.3019, 0.1322], ["S", "8b", 0.1986, 0.4889, 0.3166], ["S", "8b", 0.2442, 0.2344, 0.3847], ["S", "8b", 0.2477, 0.0575, 0.0712]], "relaxed_in": "PBEsol", "starting_structure": "a measured one from the Crystallography Open Database", "before_relaxation": {"space_group": "Aea2", "cell": {"a": 13.573, "b": 13.896, "c": 14.098}, "sites": [["Gd", "8b", 0.101, 0.172, 0], ["Gd", "8b", 0.1039, 0.1115, 0.4466], ["Gd", "8b", 0.1817, 0.1657, 0.7164], ["Gd", "8b", 0.1859, 0.3907, 0.4893], ["Ga", "8b", 0.0923, 0.3948, 0.2267], ["Sb", "8b", 0.1127, 0.4204, 0.7597], ["S", "4a", 0, 0, 0.0077], ["S", "4a", 0, 0, 0.6365], ["S", "8b", 0.0072, 0.1948, 0.8212], ["S", "8b", 0.0677, 0.253, 0.5746], ["S", "8b", 0.0815, 0.0936, 0.2481], ["S", "8b", 0.0994, 0.41, 0.9325], ["S", "8b", 0.19, 0.3021, 0.1313], ["S", "8b", 0.1973, 0.4885, 0.314], ["S", "8b", 0.2459, 0.2342, 0.3832], ["S", "8b", 0.249, 0.0572, 0.0691]]}}, "values": {"volume_Å3_per_atom": 21.5, "density_g_per_cm3": 5.71, "formation_energy_eV_per_atom": -1.616, "band_gap_eV": 1.65, "least_direct_gap_eV": 1.67, "magnetic_order": "antiferromagnetic", "net_spin_moment_μB_per_formula_unit": 0.0, "largest_atomic_spin_moment_μB": 6.88}, "measured": ["Measured at an unlisted temperature: a = 13.573 Å, b = 13.896 Å and c = 14.098 Å (Chen et al., Journal of the American Chemical Society, 2011; COD 4105841). The relaxed volume is 3.0% smaller. In the measured cell, the relaxed fractional coordinates put every atom within 0.07 Å of its measured place."], "notes_on_the_results": {"notes": ["Relaxed Gd₄GaSbS₉: space group Aea2, 60 atoms in the primitive cell, 21.50 Å³ per atom, 5.71 g/cm³", "Neighbours: Gd1 has 7 S (6 at 2.70 to 2.83 and 1 at 3.32 Å) [1 more S at 3.71 Å]. Gd2 and Gd3 have 8 S (6 at 2.69 to 2.80 and 2 at 3.29 to 3.55 Å) [more S from 3.65 Å]. Gd4 has 7 S at 2.68 to 2.99 Å [1 more S at 3.72 Å]. Ga has 4 S (2 at 2.28, 1 at 2.29 and 1 at 2.31 Å) [GaS₄ tetrahedron, angles 105 to 112°]. Sb has 4 S at 2.47 to 2.83 Å [SbS₄, all to one side, with angles of 79 to 158°]. S1 has 4 Gd (2 at 2.74 and 2 at 2.91 Å). S2 has 2 Ga at 2.31 Å (110° apart) and 4 Gd (2 at 3.29 and 2 at 3.55 Å). S3 has 1 Ga at 2.28 Å and 3 Gd (1 at 2.79, 1 at 2.80 and 1 at 3.53 Å). S4, S9 and S10 have 4 Gd at 2.68 to 2.78 Å. S5 has 2 Sb at 2.48 and 2.62 Å and 2 Gd at 2.79 and 3.34 Å. S6 has 1 Sb at 2.47 Å and 4 Gd at 2.75 to 3.32 Å. S7 has 1 Ga at 2.28 Å and 3 Gd (1 at 2.79, 1 at 2.83 and 1 at 2.86 Å). S8 has 1 Ga at 2.29 Å, 2 Gd at 2.79 and 2.80 Å and 1 Sb at 2.83 Å. The shortest Gd–Sb distance is 3.61 Å, Gd–Ga 3.79 Å, Ga–Ga 3.79 Å, Sb–Sb 3.80 Å and Gd–Gd 3.95 Å.", "Formation energy: −1.616 eV per atom, from hcp Gd (space group P6_3/mmc, antiferromagnetic in PBEsol, unlike the real metal), α-Ga (space group Cmce), rhombohedral Sb (space group R-3m) and orthorhombic S₈ (space group Fddd).", "Magnetism: undecided, since the lowest states are too close to rank with confidence. One has a net moment of 3.5 μB per formula unit, and the results here are for another, which is antiferromagnetic, with no net moment. Spins are parallel out to 3.95 Å, and opposed in all of the Gd2–Gd3 pairs at 3.98 Å and in all of the Gd1–Gd4 pairs at 4.04 Å. The spins form alternating (100) layers, 1.1 to 2.8 Å apart. The pairs that S bridges at over 140° are Gd–S–Gd at 5.22 to 6.70 Å (141 to 176°), all opposed; and Gd–S–Gd at 5.36 to 6.57 Å (147 to 161°), all parallel. The moments within atomic spheres, whose radii are about 0.4 of each atom's shortest bond and so grow with it, are Gd1 ±6.88, Gd2 ±6.88, Gd3 ±6.88, Gd4 ±6.88 μB.", "This is the lowest state found from 69 collinear starts. On the structure relaxed from parallel spins, rougher runs with fewer k-points give the states these energies in meV per Gd, by the share of pairs that are opposed: all of Gd1–Gd4 at 3.95 Å, all of Gd2–Gd3 at 3.98 Å, all of Gd1–Gd3 at 4.10 Å, none of Gd3–Gd4 at 5.22 Å, all at 5.24 Å and all of Gd1–Gd1 at 5.48 Å, −3.9; this order (none of Gd1–Gd4 at 3.95 Å, all of Gd2–Gd3 at 3.98 Å, all of Gd1–Gd3 at 4.10 Å, all of Gd3–Gd4 at 5.22 Å, all at 5.24 Å and all of Gd1–Gd1 at 5.48 Å), −3.7; all of Gd1–Gd4 at 3.95 Å, all of Gd2–Gd3 at 3.98 Å, all of Gd1–Gd3 at 4.10 Å, all of Gd3–Gd4 at 5.22 Å, none at 5.24 Å and all of Gd1–Gd1 at 5.48 Å, −3.7; parallel, 0. With the full k-points, and relaxed only where that promised a gain, this state lies 3.7 meV per Gd below parallel spins. Relaxing this order promised next to no gain, so its structure is the one to which the parallel start relaxed. The order that is lowest in the list has no final run to set against this one, so the pattern of the opposed spins is in doubt. The list leaves out further states, from −3.7 up.", "Band gap (PBEsol): 1.65 eV, indirect, from a point near k = (0.33, 0, 0) to the zone-boundary point k = (0, 0, 1). The least direct gap is 1.67 eV, at a point near k = (0.33, 0, 0). Here k is in the reciprocal axes of the conventional cell."], "on_the_method": {"caveats": ["Relaxing this order promised next to no gain, so its structure is the one to which the parallel start relaxed. The order that is lowest in the list has no final run to set against this one, so the pattern of the opposed spins is in doubt."]}}, "run_times": {"this_calculation": ["The learned potential PET-OMat, first guess at the structure, which DFT may not use (60 atoms): 10 s on 4 vCPUs (Intel Xeon).", "PBEsol single point, 44 runs (spin-polarised): from 12 s (60 atoms, 4 k-points, light settings) to 2.3 min (60 atoms, 32 k-points) on 16 vCPUs, summing to 22 min.", "PBEsol single point, 30 runs (60 atoms, 4 k-points, spin-polarised, light settings): 27 to 51 s each on 4 vCPUs (AMD EPYC), summing to 19 min.", "PBEsol relaxation (60 atoms, 8 k-points, spin-polarised, 8 steps): 98 s on 16 vCPUs (AMD EPYC).", "PBEsol single point with band energies, 2 runs (60 atoms, 32 k-points, spin-polarised): 3.5 min (bands at 41 k-points) and 9.9 min (bands at 60 k-points) on 16 vCPUs.", "Together these used 11 vCPU-hours."]}}